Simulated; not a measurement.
{"property": "core-level binding energies and their shifts (XPS)", "surface": "Si₀.₅Ge₀.₅(100)-(2×1), with one H on each dimer atom", "species": "ZrCl4 (zirconium tetrachloride), adsorbed whole. Its Zr is bonded to 1 H of the surface.", "structure_from": "r²SCAN+rVV10 in our DFT code relaxed it, after a search with a learned potential. It's the lowest structure found in which the adsorbate stays whole, and its reactions, which may lead lower, weren't searched for. In that functional it lies at -0.52 eV from the clean slab and the free adsorbate.", "series": ["Core levels after adsorption of compounds of Zr on Si₀.₅Ge₀.₅(100)-(2×1), with one H on each dimer atom, changing the ligands", "Core levels after adsorption of the compounds MCl4 on Si₀.₅Ge₀.₅(100)-(2×1), with one H on each dimer atom, changing the central atom M", "Core levels after adsorption of ZrCl4 on H-ended (100) faces, changing the semiconductor", "Core levels after adsorption of ZrCl4 on Si₀.₅Ge₀.₅(100), changing how the surface is ended"], "slab": "The slab was cut from the bulk crystal, with 7 atomic layers and an H-capped back. The lowest 2 layers and their H are held. Here its cell has 28 Si, 28 Ge, 24 H, Zr and 4 Cl in all, on 1.22 nm², which makes 0.82 of the added species per nm². The alloy is one random arrangement, with each layer half Ge and every dimer Si–Ge, whereas Ge gathers at a real face.", "definition": "A binding energy is the energy that takes one electron out of that atom's core shell, with the other electrons relaxed and the nuclei held, as in the main line of an X-ray photoelectron spectrum (XPS). It counts from the clean face's vacuum level, with the substrate's own lines held where they are on the clean face, as spectra are aligned in practice. A measured spectrum counts from the sample's Fermi level, and so lies several eV lower, so it's the distances between the lines here, the substrate's included, that compare with one. A shift is this line less the other, so that a positive one is a higher binding energy. Its initial-state part is the change in the depth of the shell's Kohn–Sham level without a hole, and its final-state part is the rest, which is negative where the hole is better screened. Satellites, multiplets and vibrations are left out.", "method": "Plane-wave PAW DFT in VASP 6.6.1, in r²SCAN, HSE06 and PBEsol, all on that one structure, with a cutoff of 450 eV, real-space projectors, Gaussian smearing of 0.05 eV, a shifted 2×2 mesh, and the Coulomb kernel cut off across the vacuum. The PAW files are Si_GW, Ge_d, H, Zr_sv and Cl_GW. Each energy is the difference of two self-consistent total energies, with and without the hole (ΔSCF). The hole is spherical and has no spin, and the rest of the core is frozen. The runs have no spin. The electron leaves the slab. Our own classical correction turns the thin slab, with a hole in every cell, into a thick solid with one hole. It treats the hole as a charge in a layered dielectric (after Komsa and Pasquarello, Phys. Rev. Lett. 110, 095505, 2013), whose permittivity is the slab's own answer to a field in r²SCAN. With a hole the bands' fillings are held, with few or no empty bands, so VASP's warnings of too few bands and of their order are expected. The energy is minimised until a step gains under 3 meV, or for at most 16 steps (twice, if those still gain over 30), in PBEsol from the ground state's orbitals, and then in each other functional from the last one's. That aims at the state which grows out of the ground state, though where the hole pulls an empty level down, electrons can drift into it. Ge's 3d shell is in the valence, so a hole in its 3p shell stands in for one in 3d. HSE06 took one point of that mesh, plus r²SCAN's change from there to the whole mesh. Charges are Bader's, from critic2, and count the hole's own. They're only a rough guide to a shift, since a hole makes its atom's basin swell, and the border between two atoms of one element moves easily. So a species' gain of Bader electrons overstates what the hole draws from the slab, most of all where its atom is bonded to the surface. A bond here is a distance within about 0.4 Å of the sum of two covalent radii.", "scale": "The calculation gives only differences, so each functional is made to match one measured line of each element, which no shift depends on: Zr 3d5/2 at 178.8 eV from the Fermi level in zirconium (as given by the X-Ray Data Booklet), with HSE06 made to match r²SCAN on ZrCl4 gas instead; Cl 2p3/2 at 207.39 eV in HCl gas (as given by Beach, 1985); Ge 3d5/2 at 36.85 eV in GeH4 gas (our estimate from the unresolved doublet's 36.9 eV in Perry and Jolly, 1973, on a later calibration); Si 2p3/2 at 107.1 eV in SiH4 gas (our estimate from the 107.3 eV that Ozaki et al., 2016 give for Si 2p, which we take for the doublet's centre). ", "known_errors": "Our lab check was on bare and ended faces of Si, Ge, diamond and SiC, small organic molecules on Si and Ge, and bare III–V faces. r²SCAN missed 31 measured shifts between two lines of one element in one sample by 0.12 eV on average, or 25% of their mean size (HSE06 by 0.12 eV and PBEsol by 0.14 eV), and by 0.6 at most, and had the right sign in 24 of the 25 of 0.2 eV or more. It missed 6 distances between lines of unlike elements by 0.17 eV on average, or 0.06% (HSE06 by 0.16 eV and PBEsol by 0.24 eV), and by 0.3 at most. In a change of those from one species or surface to another it missed by 0.23 eV, or 25% of the changes' mean size. That met our own marks. It had no case like this one, with such a species on this sort of substrate, so these values' errors may be larger. A transition metal's own line in a compound is less sure: r²SCAN missed 6 measured shifts of Ti, Cr, Fe and Co between gases by 0.45 eV on average, or 18% (HSE06 by 0.30 eV). The scale of Zr is set in a metallic crystal, and carries over to other materials less well. On such scales r²SCAN's binding energies of gases were off from measurements by -0.1 to +0.1 eV for Sn, -1.2 to -0.3 eV for Ti, -1.1 to -0.3 eV for Cr, +0.3 to +0.4 eV for Fe and +0.2 to +0.9 eV for Co (at most 0.3%), and no other element was tested. A distance between such a line and another element's has that error too, and shifts between like compounds should be surer. On the molecules by which we chose the PAW files, r²SCAN's shifts differed on average from those of all-electron PySCF, whose whole core relaxes, by 0.05 eV for Zr (2%; 4 molecules; 0.05 eV in the final-state part alone), 0.09 eV for Cl (3%; 7 molecules; 0.03 eV in the final-state part alone), 0.04 eV for Ge (1%; 5 molecules; 0.10 eV in the final-state part alone) and 0.18 eV for Si (7%; 6 molecules; 0.11 eV in the final-state part alone). In tests on a few insulators and semiconductors, a line moved by 0.03 eV on average and 0.16 at most with the holes twice as far apart, at the same coverage (21 holes, in PBEsol); by 0.03 eV on average and 0.10 at most with a thicker slab (9 holes, in PBEsol); by 0.01 eV on average and 0.08 at most with a finer k-mesh (15 holes, in PBEsol); by 0.03 eV on average and 0.13 at most with a cutoff of 600 eV and exact projectors (9 holes, in r²SCAN). Between our thin slabs of one compound, the distance of the substrate's own lines from each other varies by up to about 0.4 eV (0.7 in SrTiO₃). No shift of a surface species from a free molecule was checked against measurements, and such a one also has the error of the face's vacuum level. The lines are for this coverage, and include the field of the species in the other cells. In three PBEsol tests outside metals, a quarter of the coverage moved a line by 0.14 to 0.37 eV, or 14 to 27% of the species' change to the vacuum level. A line also depends on its structure: bonds 0.02 Å shorter moved one molecule's Hf 4f by 0.22 eV.", "substrate": {"about": "Its own lines are of a hole on one atom near the clean slab's middle, which is only 4 Å under its outermost atoms, moved by their initial-state shifts to the mean of that element's atoms there.", "binding_energy_eV": {"Si 2p3/2": {"r²SCAN": 103.95, "HSE06": 104.0, "PBEsol": 104.08}, "Ge 3d5/2": {"r²SCAN": 33.63, "HSE06": 33.68, "PBEsol": 33.69}}, "standard_deviation_of_those_atoms'_levels_in_r²SCAN_eV": {"Si": 0.18, "Ge": 0.12}, "electronic_permittivity_in_the_slab's_middle_in_r²SCAN": 12.4, "change_of_the_vacuum_level_from_the_clean_face's_in_r²SCAN_eV": 0.4}, "lines": [{"line": "Zr 3d5/2", "atom": "Zr1", "which_is": "Zr in ZrCl4, bonded to 4 Cl and H", "atoms_like_it_with_itself": 1, "bond_lengths_ang": {"Cl": [2.33, 2.33, 2.34, 2.35], "H": [2.35]}, "height_over_the_clean_face's_outermost_heavy_atom_ang": 3.1, "rerun": "So r²SCAN and HSE06 were run again from r²SCAN's own ground state, which stops sooner, with less of that transfer, and those are the values here. Where a transfer is real, the first value may be the better one. PBEsol's correction for the images takes the new dipole too. At first r²SCAN gave 187.09 eV.", "doubt": "Its energy was slow to settle, probably as electrons drifted into a level that the hole pulls down. So every functional's value may include some or all of that transfer, and a measured line may be split, or lie higher. ", "binding_energy_eV": {"r²SCAN": 187.34, "HSE06": 187.31, "PBEsol": 186.85}, "shifts": [{"from": "free ZrCl4's Zr bonded to 4 Cl", "eV": {"r²SCAN": -2.01, "HSE06": -2.04, "PBEsol": -2.1}, "initial-state_part_in_r²SCAN_eV": -0.34, "final-state_part_in_r²SCAN_eV": -1.67}], "in_r²SCAN": {"bader_charge_without_and_with_the_hole_e": [2.31, 2.19], "species'_gain_of_bader_electrons_with_the_hole": 0.29, "correction_for_the_hole's_images_already_included_eV": 2.94}}, {"line": "Cl 2p3/2", "atom": "Cl2", "which_is": "Cl in ZrCl4, bonded to Zr", "atoms_like_it_with_itself": 4, "bond_lengths_ang": {"Zr": [2.33]}, "height_over_the_clean_face's_outermost_heavy_atom_ang": 4.2, "binding_energy_eV": {"r²SCAN": 204.2, "HSE06": 204.22, "PBEsol": 204.17}, "shifts": [{"from": "free ZrCl4's Cl bonded to Zr", "eV": {"r²SCAN": -1.8, "HSE06": -1.8, "PBEsol": -1.84}, "initial-state_part_in_r²SCAN_eV": -0.46, "final-state_part_in_r²SCAN_eV": -1.34}], "in_r²SCAN": {"bader_charge_without_and_with_the_hole_e": [-0.58, 0.1], "species'_gain_of_bader_electrons_with_the_hole": 0.2, "range_of_the_like_atoms'_initial-state_shifts_from_this_one_eV": [-0.06, 0.08], "correction_for_the_hole's_images_already_included_eV": 3.16}}], "agreement_of_the_functionals": {"shifts_whose_sign_they_agree_on": 2, "shifts_whose_sign_they_disagree_on": 0, "their_mean_span": "0.06 eV, or 3% of the shifts' mean size"}, "structure": {"about": "In Å, with z along the outward normal. The atoms with lines are numbered, and the rest of the species and the slab's nearest atoms follow.", "cell_ang": [[11.067, 0.0, 0.0], [0.0, 11.067, 0.0], [0.0, 0.0, 24.0]], "atoms": ["Zr1 0.00 0.00 0.00", "Cl2 1.44 -1.44 1.13", "H 1.11 -1.23 -1.67", "Cl -1.09 1.14 1.71", "Cl -1.77 -1.05 -1.12", "Cl 1.07 1.74 -1.16", "Ge 1.51 -1.56 -3.15", "H -1.61 -3.88 -1.75", "H 4.00 1.77 -1.72", "H -4.70 -0.75 -1.62", "H -2.03 1.99 -1.67", "H 0.90 4.82 -1.66", "Si 3.24 -3.29 -3.12", "Si -0.33 -2.45 -4.39", "Ge 2.47 0.37 -4.29", "H 3.57 -3.68 -1.72"]}, "run_times": ["the ground state of a slab in VASP, in PBEsol and then r²SCAN, with its answer to a field (85 atoms): 1,016 s on 16 vCPUs (AMD EPYC).", "the ground state of a slab in VASP, in PBEsol and then r²SCAN and then HSE06 (85 atoms): 905 s on 16 vCPUs (Intel Xeon).", "a core hole of a slab in VASP, in PBEsol and then r²SCAN, 2 runs (85 atoms): 594 to 667 s each on 16 vCPUs (AMD EPYC).", "a core hole of a slab in VASP, in PBEsol and then r²SCAN and then HSE06, 2 runs (85 atoms): 755 to 1,333 s each on 16 vCPUs (AMD EPYC, Intel Xeon).", "a core hole of a slab in VASP, in r²SCAN (85 atoms): 1,002 s on 16 vCPUs (Intel Xeon).", "a core hole of a slab in VASP, in r²SCAN and then HSE06 (85 atoms): 1,265 s on 16 vCPUs (AMD EPYC)."]}